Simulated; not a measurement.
{"formula": "La5Sn2Sb2", "space_group": "Cmce", "property": "Mössbauer parameters", "of": {"nucleus": "121Sb"}, "method": {"name": "r²SCAN+rVV10", "program": "dft", "known_error": "In our tests its isomer shifts missed 16 measured ones by 0.5 mm/s on average, and its quadrupole couplings missed 83 measured ones of various elements, three of them Sb's, by 10% in the median."}, "notes": ["The parameters are for atoms at rest. Velocities are for the γ ray of 37.13 keV. The coupling is eQVzz, for the ground level's tabulated quadrupole moment Q of −543 mb (Stone, IAEA, INDC(NDS)-0833, 2021).", "The hyperfine field rests on the calculated magnetic order, leaves out its orbital and dipolar parts, and isn't given as a value. At Sb in Pd₂MnSb it was 15% too large (Phys. Rev. C 13, OSTI 7362589).", "The isomer shift is against InSb, from the density at the nucleus by a straight line that is fitted to the measured shifts of 16 sites. In our tests that line put InSb itself at +0.47 mm/s, and not at zero. How well it ranks similar crystals hasn't been tested.", "Spin–orbit coupling is left out, which can move the gradients at and beside Sn and Sb. In our tests it moved some heavy elements' by next to nothing, and Bi's in Bi₂Se₃ by over half.", "The gradients are those of the magnetic state, whose order, uneven filling of the orbitals or slight distortion can give a site a gradient or an asymmetry that the structure's symmetry forbids.", "Where the asymmetry is near 1, the signs and Vzz's axis say little."], "caution": "The crystal's structure or ground state is in some doubt; see the notes after the results.", "values": {"sites": {"Sb": {"isomer_shift_mm_per_s": 1.17, "quadrupole_coupling_mm_per_s": 2.07, "Vzz_1e21_V_per_m2": 4.71, "asymmetry": 0.97, "contact_hyperfine_field_T": null}}}, "structure": {"cell": {"a": 16.19, "b": 8.531, "c": 8.594}, "sites": [["La", "4a", 0, 0, 0], ["La", "16g", 0.1374, 0.1735, 0.3308], ["Sn", "8f", 0, 0.127, 0.6274], ["Sb", "8d", 0.2036, 0, 0]], "relaxed_in": "r²SCAN+rVV10", "starting_structure": "a calculated one from the Alexandria database"}, "ground_state": {"method": "r²SCAN+rVV10", "program": "dft", "energy_above_hull_meV_per_atom": 0, "magnetic_order": "ferromagnetic"}, "notes_on_the_results": {"notes": ["At Sb the asymmetry is so near 1 that the quadrupole coupling and Vzz have no sign.", "At Sb the calculation gives a contact hyperfine field of −2.1 T, counted as positive along the crystal's net spin moment.", "By Löwdin's projections, Sb's valence shell holds 1.54 s and 3.87 p electrons, of which the p orbital along the axis of Vzz holds 1.28 electrons, and the two across it 1.29 each on average. These counts move charge from anions to cations, so they compare only between sites with like neighbours, and to about 0.03 electron. In our tests an imbalance of under 0.2 electron followed the gradient poorly. In a few test crystals an s electron was worth about −19 mm/s of shift, and a p electron +1.", "The remaining notes are on the crystal's structure and ground state.", "DFT often gives a metal weak moments that the real one lacks, so this one's may not be real."]}, "run_times": {"this_property": ["r²SCAN+rVV10 single point with electric field gradients, 2 runs (18 atoms, spin-polarised): 78 s (144 k-points) and 2.2 min (320 k-points) on 16 vCPUs (AMD EPYC).", "r²SCAN+rVV10 single point (18 atoms, 144 k-points, spin-polarised): 1.7 min on 16 vCPUs (AMD EPYC).", "Together these used 83 vCPU-minutes."]}}